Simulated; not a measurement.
{"formula": "Cu7Zn2Ga2", "space_group": "Imm2", "property": "orbital make-up of the electronic states", "method": {"name": "r²SCAN, with Löwdin's projections of the states", "program": "our DFT code", "known_error": "In our tests on 61 crystals, our DFT code and VASP agreed within 0.05 eV on a centre and 1 point on a share nine times in ten, but another choice of orbitals often changes a share by 10 to 60% of itself, and typically moves a centre by 0.1 eV, or by 0.3 for an early metal's d and 0.7 for a metal's p."}, "notes": ["Our DFT code projects the states on free atoms' orbitals, made orthogonal by Löwdin's method, and our own script averages over energy, so counts and shares are approximate.", "A shell's centre is the mean energy of the middle 80% of its filled states, over all its element's atoms, and its marks are the means around their 10% and 90% points. Its count includes its share of the bonds, so a formally empty shell has one too.", "In our tests against measurement (in arXiv:1505.05245 and arXiv:2007.11150), r²SCAN put the d states of Zn and Cd 1.6 to 3.2 eV too high.", "Energies are from the Fermi level, and states are counted down to −12 eV, or −17 for Zn 3d, Ga 4s and Ga 4p. A shell may have gaps between its marks, so its centre is a mean and needn't be a level. Weight in a distant band can pull a mark far out, and the centre too.", "Densities of states are of both spins, and are converged to about 5%, except beside narrow peaks and in dips. Those at the Fermi level are averaged over about 0.1 eV, so beside a steep edge they take in its tail.", "The rest of the states lies in shells that aren't named, such as most elements' outer s, or in no orbital, as between the atoms. Most metals' empty p shells aren't projected on, so their neighbours' counts and shares take in part of that weight."], "values": {"filled_shells": {"Cu 3d": {"electrons_per_atom": 9.8, "centre_eV": -3.36, "lower_mark_eV": -4.6, "upper_mark_eV": -2.4}, "Zn 3d": {"electrons_per_atom": 10.0, "centre_eV": -7.76, "lower_mark_eV": -8.1, "upper_mark_eV": -7.1}, "Ga 4s": {"electrons_per_atom": 1.4, "centre_eV": -7.28, "lower_mark_eV": -10.0, "upper_mark_eV": -1.6}, "Ga 4p": {"electrons_per_atom": 3.0, "centre_eV": -3.9, "lower_mark_eV": -7.5, "upper_mark_eV": -0.7}}, "states_at_the_fermi_level_per_eV_per_atom": 0.25, "mean_states_per_eV_per_atom_in_ranges_from_the_fermi_level": {"−1.5 to 0 eV": 0.32, "−0.3 to 0 eV": 0.27, "0 to 0.3 eV": 0.25, "0 to 1.5 eV": 0.22}, "shares_at_the_fermi_level_percent": {"Ga 4p": 32, "Cu 3d": 22, "Ga 4s": 6, "Zn 3d": 1, "the rest": 39}, "states_at_the_fermi_level_per_eV_per_atom_of_its_element": {"Cu 3d": 0.088, "Zn 3d": 0.008, "Ga 4s": 0.078, "Ga 4p": 0.45}}, "structure": {"cell": {"a": 3.987, "b": 11.001, "c": 6.395}, "sites": [["Cu", "2a", 0, 0, 0], ["Cu", "4d", 0, 0.153, 0.2904], ["Cu", "4d", 0, 0.3506, 0.5104], ["Cu", "4d", 0, 0.3583, 0.0987], ["Zn", "2a", 0, 0, 0.5897], ["Zn", "2b", 0, 0.5, 0.7944], ["Ga", "4d", 0, 0.2031, 0.8102]], "relaxed_in": "r²SCAN", "starting_structure": "a calculated one from the Alexandria database"}, "ground_state": {"method": "r²SCAN", "program": "our DFT code", "energy_above_hull_meV_per_atom": 70, "magnetic_order": "none"}, "notes_on_the_results": {"notes": ["Within 1.5 eV of the Fermi level the density of states, per eV and atom and averaged over about 0.1 eV, is highest (0.41) at the lower end of that range. Within 1.5 eV of the Fermi level it is lowest (0.17) at the upper end of that range."]}, "run_times": {"this_property": ["Our DFT code, r²SCAN single point with density of states (11 atoms, 10×10×10 k-mesh, 18×18×18 k-mesh for the density of states): 3.2 min on 16 vCPUs (Intel Xeon)."]}}